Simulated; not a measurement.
{"formula": "InCrO4", "space_group": "Cmcm", "property": "orbital make-up of the electronic states", "method": {"name": "r²SCAN+U (U = 1 eV on Cr), with Löwdin's projections of the states", "program": "our DFT code", "known_error": "In our tests on eleven compounds of Cr to Ni, VASP's U, which acts on other orbitals than our DFT code's, gave the d states 1 to 9 points more of the valence edge, in one made the lowest empty state another band's, and moved the d states' centre up by up to 0.4 eV and the anion's p down by up to 0.6 in the five where those were compared, while another choice of orbitals often changes a share by 10 to 60% of itself."}, "notes": ["Our DFT code projects the states on free atoms' orbitals, made orthogonal by Löwdin's method, and our own script averages over energy, so counts and shares are approximate.", "A shell's centre is the mean energy of the middle 80% of its filled states, over all its element's atoms, and its marks are the means around their 10% and 90% points. Its count includes its share of the bonds, so a formally empty shell has one too.", "What a shell has below the lowest energy that is counted, as in the 2s bands of N, O and F, is left out, so its count can be short.", "Energies are from the valence-band top, and states are counted down to −12 eV, or −17 for In 5s. A shell may have gaps between its marks, so its centre is a mean and needn't be a level. Weight in a distant band can pull a mark far out, and the centre too.", "The U lowers the filled states of the shell that it acts on and raises the empty ones, so these figures depend on its size.", "The shares of the highest filled and the lowest empty state are means over any states that are degenerate with them. Those within 0.3 eV can differ, since a flatter band nearby can outweigh that state.", "The rest of the states lies in shells that aren't named, such as most elements' outer s, or in no orbital, as between the atoms. Most metals' empty p shells aren't projected on, so their neighbours' counts and shares take in part of that weight.", "These states are calculated without spin–orbit coupling, which would split In 5p.", "The remaining notes are on the crystal's structure and ground state.", "r²SCAN+U can choose the wrong magnetic order, or give one to a crystal that really has none."], "caution": "The crystal's structure or ground state is in some doubt; see the notes after the results.", "structure": {"cell": {"a": 5.728, "b": 8.249, "c": 6.678}, "sites": [["In", "4a", 0, 0, 0], ["Cr", "4c", 0, 0.3634, 0.25], ["O", "8f", 0, 0.2596, 0.0391], ["O", "8g", 0.2411, 0.9787, 0.25]], "relaxed_in": "r²SCAN+U (U = 1 eV on Cr)", "starting_structure": "a calculated one from the Open Quantum Materials Database"}, "values": {"filled_shells": {"In 5s": {"electrons_per_atom": 0.5, "centre_eV": -6.7, "lower_mark_eV": -7.3, "upper_mark_eV": -3.6}, "In 5p": {"electrons_per_atom": 0.6, "centre_eV": -5.17, "lower_mark_eV": -6.4, "upper_mark_eV": -3.0}, "Cr 3d": {"electrons_per_atom": 3.9, "centre_eV": -4.72, "lower_mark_eV": -6.5, "upper_mark_eV": -1.2}, "O 2p": {"electrons_per_atom": 4.8, "centre_eV": -3.98, "lower_mark_eV": -6.2, "upper_mark_eV": -2.3}}, "shares_within_0.3_eV_of_the_valence_band_top_percent": {"O 2p": 46, "Cr 3d": 46, "In 5s": 2, "In 5p": 2, "the rest": 4}, "shares_within_0.3_eV_of_the_conduction_band_bottom_percent": {"Cr 3d": 54, "O 2p": 37, "In 5s": 3, "In 5p": 3, "the rest": 3}, "shares_of_the_highest_filled_state_percent": {"O 2p": 50, "Cr 3d": 44, "In 5p": 1, "In 5s": 1, "the rest": 4}, "shares_of_the_lowest_empty_state_percent": {"Cr 3d": 53, "O 2p": 35, "In 5s": 5, "In 5p": 3, "the rest": 4}}, "ground_state": {"method": "r²SCAN+U", "program": "our DFT code", "energy_above_hull_meV_per_atom": 73, "magnetic_order": "antiferromagnetic", "kind_of_order_is_decided_in_this_method": false}, "notes_on_the_results": {"notes": ["The remaining notes are on the crystal's structure and ground state.", "The magnetic order is undecided, since the lowest states are too close to rank with confidence.", "The gap depends on the order: in r²SCAN+U and on the same k-points, another state, with a net moment of 1.0 μB per formula unit, has a gap that is 0.37 eV narrower.", "The electrons with a U may settle in several states, and this is the lowest that a search found in this cell.", "In our tests on oxides of tetravalent or pentavalent Cr, so narrow a gap in r²SCAN with a U was typically a quarter of HSE06's. So it may be several times too narrow, though the only one that we could set against measurement was too wide."]}, "run_times": {"this_property": ["Our DFT code, r²SCAN+U single point with density of states (12 atoms, 180 k-points, 1,296-point k-mesh for the density of states, spin-polarised): 46 s on 16 vCPUs (AMD EPYC)."]}}